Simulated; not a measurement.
{"formula": "Na2SrAg2Sb2", "space_group": "R-3m", "property": "relaxed structure and formation energy", "method": {"name": "r²SCAN+rVV10", "program": "dft"}, "notes": ["A learned potential took the relaxation's first steps, and DFT finished it. No distortion of lower symmetry was looked for, except any that an order of spins or orbitals brings, so the crystal may be unstable against one.", "The hull is built from a list of measured and predicted phases of these elements, in the same method. Most of those were relaxed by a learned potential and then loosely by DFT, which in a few left the potential's cell as it was.", "In our tests the cohesive energies of 22 transition metals missed by 0.4 eV per atom on average, and a compound carries its elements' errors in proportion.", "The formation energy is relative to bcc Na, fcc Sr (ferromagnetic in r²SCAN+rVV10, unlike the real metal; the moments lower that metal by about 8 meV per Sr atom), fcc Ag and rhombohedral Sb.", "Our list of phases has no other structure of this formula, so none was compared.", "With spin–orbit coupling a gap in r²SCAN+rVV10 is usually too narrow, so it needn't be nearer the real one than the gap without."], "caution": "Some of these results are doubtful; see the notes after them.", "values": {"formation_energy_eV_per_atom": -0.599, "energy_above_hull_meV_per_atom": 13, "cohesive_energy_eV_per_atom": 2.9, "band_gap_eV": 0.16, "gap_is_direct": false, "least_direct_gap_eV": 0.45, "density_g_per_cm3": 5.39, "volume_Å3_per_atom": 26.11, "magnetic_order": "none", "formation_energy_with_spin_orbit_eV_per_atom": -0.599, "band_gap_with_spin_orbit_eV": 0.0, "states_at_fermi_level_with_spin_orbit_per_eV_per_atom": 0.008, "dimensions_of_bonding": 3, "is_polar": false, "nearest_neighbours_Å": {"Ag–Sb": 2.78, "Na–Ag": 3.19, "Sr–Sb": 3.5}, "neighbours": {"Na": "3 Ag at 3.19 Å, 4 Sb (3 at 3.20 and 1 at 3.26 Å), 3 Na at 3.25 Å and 1 Sr at 3.70 Å", "Sr": "6 Sb at 3.50 Å, 6 Ag at 3.52 Å and 2 Na at 3.70 Å", "Ag": "3 Sb at 2.78 Å, 3 Na at 3.19 Å and 3 Sr at 3.52 Å", "Sb": "3 Ag at 2.78 Å, 4 Na (3 at 3.20 and 1 at 3.26 Å) and 3 Sr at 3.50 Å"}, "lowest_mixture_of_other_formulas": [{"formula": "Na2AgSb", "space_group": "Cmcm", "share_of_atoms": 0.571, "formation_energy_eV_per_atom": -0.419, "structure_is_from": "the Materials Project"}, {"formula": "SrAgSb", "space_group": "P6_3/mmc", "share_of_atoms": 0.429, "formation_energy_eV_per_atom": -0.87, "structure_is_by_analogy": true}], "energy_above_that_mixture_meV_per_atom": 13}, "structure": {"cell": {"a": 4.822, "c": 27.226}, "sites": [["Na", "6c", 0, 0, 0.136], ["Sr", "3a", 0, 0, 0], ["Ag", "6c", 0, 0, 0.4124], ["Sb", "6c", 0, 0, 0.2556]], "relaxed_in": "r²SCAN+rVV10", "before_relaxation": {"source": "a calculated one from the Alexandria database", "space_group": "R-3m", "cell": {"a": 4.879, "c": 27.73}, "sites": [["Na", "6c", 0, 0, 0.1361], ["Sr", "3a", 0, 0, 0], ["Ag", "6c", 0, 0, 0.4118], ["Sb", "6c", 0, 0, 0.256]]}}, "notes_on_the_results": {"notes": ["The values with spin–orbit coupling rest on a further run, with no atom moved. All the others leave it out. The states at the Fermi level that it has with the coupling are averaged over about 0.1 eV, and the mesh of k-points doesn't resolve so few.", "With a gap as narrow as this crystal's, r²SCAN+rVV10 can put the wrong valley lowest, as it does in Ge.", "No moments survive from a start with parallel spins.", "The band gap is indirect, from the zone-boundary point k = (0, 0, 1.5) to the zone-boundary point k = (0, 0.5, 1). The least direct gap lies at Γ. Here k is in the reciprocal axes of the conventional cell.", "With spin–orbit coupling any gap is at most 0.03 eV.", "In r²SCAN+rVV10, a gap as narrow as this crystal's is often half the real one, or less."], "on_the_method": {"known_error": "On compounds with a large volume per atom in our tests, it missed measured formation enthalpies by 0.06 eV per atom and volumes by 1.7% on average. Its competing phases and elements may have used any of our builds. Put on one zero, their energies agreed within 0.13 meV per atom in nine of ten, but about one magnetic run in fifty ended in another state."}}, "run_times": {"relaxation_and_ground_state": ["The learned potential PET-MAD, first guess at the structure, which DFT may not use (7 atoms): 17 s on 4 vCPUs (AMD EPYC).", "r²SCAN+rVV10 single point, 5 runs (7 atoms): from 6 s (64 k-points, light settings) to 16 s (50 k-points, spin-polarised) on 4 vCPUs (Intel Xeon), summing to 57 s.", "r²SCAN+rVV10 relaxation (7 atoms, 108 k-points, 5 steps): 25 s on 4 vCPUs (Intel Xeon).", "r²SCAN+rVV10 single point with band energies (7 atoms, 196 k-points, bands at 94 k-points): 11 s on 16 vCPUs (Intel Xeon).", "r²SCAN+rVV10 single point with band energies, 2 runs (7 atoms, 196 k-points): 20 s (bands at 19 k-points) and 30 s (bands at 25 k-points) on 4 vCPUs (Intel Xeon).", "r²SCAN+rVV10+SOC single point with band energies (7 atoms, 64 k-points, bands at 8 k-points): 8 s on 16 vCPUs (Intel Xeon).", "r²SCAN+rVV10+SOC single point with density of states (7 atoms, 108 k-points, 864-point k-mesh for the density of states): 34 s on 16 vCPUs (AMD EPYC).", "Together these used 24 vCPU-minutes."]}}